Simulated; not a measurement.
{"formula": "FePt3", "space_group": "Pmmn", "property": "Bader charges", "method": {"name": "r²SCAN, with Bader's analysis of the density", "program": "our DFT code", "known_error": "In our tests on over 100 crystals, our DFT code's and VASP's mean charges of an element differed by 0.01 e in the median, and by about 0.3 e at most, in perchlorates, where our DFT code's match a calculation with all the electrons."}, "notes": ["A Bader charge is not an oxidation state: in a salt it's usually smaller, and in an alloy it also counts how the atoms share the space.", "Our own script averages the atoms' charges, and gives any maximum of the density on a bond between two like atoms of a non-metal or metalloid to those atoms.", "Electrons between the atoms, as in an electride, count as an atom's unless the density has a maximum there.", "The values leave out spin–orbit coupling.", "The remaining notes are on the crystal's structure and ground state.", "r²SCAN puts the magnetic metals Cr, Fe and Co too low in energy beside many of their compounds, so one that has been made can seem unstable, most of all where that element is among its competing phases.", "r²SCAN can give a metal moments that are too large, or that the real one lacks, and can choose the wrong order."], "structure": {"origin_choice": 2, "cell": {"a": 4.465, "b": 5.519, "c": 4.777}, "sites": [["Fe", "2a", 0.25, 0.25, 0.17], ["Pt", "2b", 0.25, 0.75, 0.1643], ["Pt", "4e", 0.25, 0.0036, 0.6697]], "relaxed_in": "r²SCAN", "starting_structure": "a calculated one from the Alexandria database"}, "values": {"mean_charges_e": {"Fe": 1.01, "Pt": -0.34}, "mean_basin_volumes_Å3": {"Fe": 9.6, "Pt": 16.4}}, "ground_state": {"method": "r²SCAN", "program": "our DFT code", "energy_above_hull_meV_per_atom": 64, "magnetic_order": "ferromagnetic"}, "notes_on_the_results": {"notes": ["The remaining notes are on the crystal's structure and ground state.", "The crystal lies 64 meV per atom above another structure of this formula, a measured one (COD 9013737) in space group Pm-3m."]}, "run_times": {"this_property": ["Our DFT code, r²SCAN single point with Bader charges (8 atoms, 756 k-points, spin-polarised): 41 s on 16 vCPUs (AMD EPYC)."]}}